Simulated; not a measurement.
{"formula": "PbTiO3", "space_group": "Cc", "property": "spin–orbit splittings at the band edges", "method": {"name": "r²SCAN with spin–orbit coupling", "program": "dft", "known_error": "In our tests on 11 semiconductors with no atom heavier than tellurium, r²SCAN's split-off energies were typically 5% under the measured ones (in Carrier and Wei, arXiv:cond-mat/0403409), while its gaps are usually too narrow, and its spin splittings have had only one test against measurement (Sakano et al., arXiv:1205.3005)."}, "notes": ["The bands, and so the gap, were made self-consistent with spin–orbit coupling, with no atom moved.", "Coordinates of k are in the reciprocal axes of the conventional cell.", "The remaining notes are on the crystal's structure and ground state.", "The gap in r²SCAN is typically 20 to 30% too narrow, by our tests.", "With spin–orbit coupling a gap in r²SCAN is usually too narrow, so it needn't be nearer the real one than the gap without."], "caution": "The crystal's structure or ground state is in some doubt; see the notes after the results.", "values": {"r²SCAN_gap_without_the_coupling_eV": 2.98, "r²SCAN_gap_with_the_coupling_eV": 2.86, "valence_top_at": "near k = (0, 0.58, 0.27)", "conduction_bottom_at": "near k = (0.08, 0, −0.04)", "valence_spin_splitting_meV": 16, "conduction_spin_splitting_meV": 13, "conduction_spin_splitting_coefficient_α_eV_Å": 0.16}, "structure": {"cell": {"a": 9.606, "b": 10.926, "c": 7.23, "beta": 128.17}, "sites": [["Pb", "4a", 0, 0.0277, 0], ["Pb", "4a", 0.2241, 0.2384, 0.4698], ["Ti", "4a", 0.1277, 0.4715, 0.9655], ["Ti", "4a", 0.4093, 0.2372, 0.0218], ["O", "4a", 0.0269, 0.3764, 0.4415], ["O", "4a", 0.1918, 0.4467, 0.2792], ["O", "4a", 0.1911, 0.1938, 0.776], ["O", "4a", 0.357, 0.3878, 0.1123], ["O", "4a", 0.4306, 0.3526, 0.8063], ["O", "4a", 0.457, 0.1341, 0.2714]], "relaxed_in": "r²SCAN", "starting_structure": "a calculated one from the Alexandria database"}, "ground_state": {"method": "r²SCAN", "program": "dft", "energy_above_hull_meV_per_atom": 85, "magnetic_order": "none"}, "notes_on_the_results": {"notes": ["Without the coupling, neither edge is a threefold level that lies clear of the other bands, so no split-off energy is given.", "Spins at the valence edge: the band's two branches lie 16 meV apart. The edge is a valley away from the k-points at which time reversal makes them meet, so it has no linear coefficient. Of such points the band comes nearest to the edge at the zone-boundary point k = (0.5, 0.5, 0), 11 meV lower, near which its branches part by 2αk, with α of 0.16 eV Å roughly along [1 −1 2] and next to nothing across it.", "Spins at the conduction edge: the band's two branches lie 13 meV apart. The edge lies 0.055 Å⁻¹ from Γ, where time reversal makes them meet, and 2.0 meV lower than the band there. Near Γ they part by 2αk, with a linear coefficient α of 0.16 eV Å roughly across [1 0 1] and next to nothing along it. The spins mix Rashba's pattern with Dresselhaus's. Their component along any one axis makes up at most 58% of their squared length, with each direction of k weighted by its splitting squared. Rashba's pattern makes up 53% of the spins' squared length, with the same weights.", "The remaining notes are on the crystal's structure and ground state.", "The crystal lies 85 meV per atom above another structure of this formula, a measured one (COD 2107521) in space group P4mm."]}, "run_times": {"this_property": ["r²SCAN+SOC single point with band energies (20 atoms, 36 k-points, with a search for the band edges over many further k-points): 2.5 min on 16 vCPUs (Intel Xeon)."]}}